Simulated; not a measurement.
{"subject": "A step of wet etching: the Si–O bond of Si(OH)₃–OB(OH)₃⁻, attacked in water by HO₂⁻, keeping its O–O bond, with 3 further water molecules", "context": "The cluster is a free molecule that stands for one site of borosilicate glass, with no lattice to hold it. The etchant is met in the SC-1 clean. Clusters and etchants are crossed systematically, so this needn't be a workable etch, and one step's rate isn't a film's etch rate.", "cluster_smiles": "O[B-](O)(O)[O:2][Si:1](O)(O)O", "etchant_smiles": "[O-:3]O", "numbered_atoms": "1 is the centre, 2 leaves it, and 3 or an atom like it attacks. Protons on N, O, S and halogens are free to move, so the names are of the starting forms.", "total_charge": -2, "method": {"search": "A learned potential (OrbMol-v2), with a correction for the solvent that we fitted to DFT, searched at random for the complexes, intermediates and saddles, with protons passing directly or by way of the other molecules. It kept only paths on which the named etchant breaks the named bond, though a water may bind the centre too, and which leave the cluster's other bonds whole. So an attack by another of the molecules, on another bond or on a capping group may be faster. Most of that search ran on a quicker network that we taught to copy the potential, which then refined the lowest. All structures are closed shells, so no path by way of radicals, or of the solid's own electrons and holes, was searched.", "structures_and_vibrations": "B3LYP-D4 in PySCF, in a C-PCM continuum of water with SMD's radii (but at least 2 Å for metals), then converged the lowest candidates, followed each saddle downhill to both its ends by relaxations in short steps, and gave the vibrations, by differences of its forces. Its basis is def2-SVP on H to F, and def2-TZVP on heavier atoms without the main groups' f functions, with diffuse functions on N, chalcogens and halogens. Every structure, vibration and energy here is from DFT or beyond. ", "energies": "Final energies are single points by PySCF, in the def2-TZVPD basis with density fitting, in SMD's continuum of water at 25 °C, with SMD18's radii for Br and I and at least 2 Å for each metal. Elements past Kr have def2's scalar-relativistic core potentials, and there is no other relativity, no spin–orbit coupling and no counterpoise correction. The second continuum is C-PCM, with 1.2 times the van der Waals radii (1.32 Å for H, and at least 2.4 Å for metals) and no surface tensions. The values in a vacuum are on the same structures. There most ions with two or more negative charges don't bind their last electrons, which only the basis holds in. CCSD(T) is a composite estimate of its basis limit in a vacuum, with ωB97M-V's solvation energy added: Hartree–Fock in quadruple zeta, MP2's correlation extrapolated from triple and quadruple zeta (both by PySCF), and Psi4's DLPNO-CCSD(T) less its local MP2 in triple zeta, with its normal cut-offs, but for a tight one on pairs and looser ones on triples. The bases are jun-cc-pV(n+d)Z for H, B to F and Al to Cl, cc-pwCVnZ for the d block, and aug-cc-pwCVnZ less its highest diffuse shell for the heavier p block, with core potentials from Cu on. The d block's outer cores and the heavier p block's d shells are correlated, and other cores are frozen. On 14 small reactions of ours, the local approximation was 0.014 eV (0.6% of their mean size) from canonical CCSD(T) on average, and at most 0.04 eV (3%), and bound every complex a little too weakly.", "charges_and_bond_orders": "Charges, Wiberg's bond orders (both in intrinsic atomic orbitals) and frontier levels are ωB97M-V's in SMD. Atoms are numbered by their lines in that point's own structure, and angles are in degrees.", "free_energies": "A free energy adds to each method's energy the zero-point and thermal terms of a rigid rotor and harmonic oscillator, with Grimme's free-rotor entropy for soft modes, at 1 mol/L. Each state is the lowest arrangement that was found for it, with no symmetry number or entropy of conformers, so values are for one bond. Changes of conformer and of hydrogen bonds, the moves of protons away from an intermediate's centre or within the reactants' and products' complexes, and a metal's uptake of water are all taken to be fast.", "barriers_and_rates": "The barrier is the largest rise in free energy along the path, from the separate reactants, their complex, or any intermediate that is reached before that rise's top. B3LYP-D4, with estimated thermal terms, judges which minima off the path are so reached. But where such a minimum seemed deep enough to raise the barrier, and its way in lay within about 30 kJ/mol of that top, ωB97M-V at 25 °C settles it for all methods. Every method's barrier is along the path that is lowest by ωB97M-V, which needn't be its own lowest. Rates are Eyring's, with no tunnelling or recrossing. The continuum is that of pure water at 25 °C at every temperature, which is a rough stand-in for a hot or concentrated bath, and its own entropy is counted in the energy. Bringing molecules together costs a gas's entropy here, so a barrier from the separate reactants probably grows too fast with temperature, by roughly 15 kJ/mol in 100 K, and these rates give no reliable activation energy."}, "known_errors": "These calculations missed their check against measurements, in every method. On 31 measured rates of molecules in water, ωB97M-V's barriers are 13 kJ/mol (17%) off on average, which is over a hundredfold in rate. It orders 49 of 53 clearly different pairs of molecules' rates rightly, but its differences are about as far off as the measured ones are large. Against 19 etch rates of Si, Ge and their compounds, each taken as one site's barrier, it's 27 kJ/mol (30%) off, and orders only 16 of 21 clear pairs rightly, so it doesn't predict selectivities. Its 22 activation energies are 30 kJ/mol (51%) too low on average. No molecule tested an oxidation, fluoride's attack on Si, or any bond of Si or Ge but Si–O, and nothing tested HfO₂, ZrO₂, a low-k film or any III–V compound but AlN. For Si–O bonds, ωB97M-V's barriers are 13 kJ/mol (19%) too high on average for four methylsiloxanes with H₃O⁺ and OH⁻, but 30 (30%) too low against six etch rates of silica. In our own tests, three new searches in place of the one, with an earlier and less thorough way of following them up, moved 102 barriers by 4 kJ/mol (6%) on average, 13 of them by over 10, and by at most 26. Converging and vibrating the structures again in a triple-zeta basis on every atom moved 21 smaller cases' barriers by 1.2 kJ/mol (1.4%) on average, and by at most 4. The forces leave out the grid's response. Adding it, on a finer grid, moved 34 structures' free energies by 0.3 kJ/mol on average (0.4% of a typical barrier), and by at most 3.", "separate_reactants": {"about": "The zero of every level is the cluster alone at 1 mol/L, and the etchant together with its waters at 1 mol/L, each in the continuum. The etchant's waters are arranged as in a further search, for forms with fewer hydrogen bonds, whose softer vibrations lower the free energy. ", "cluster": {"centre": "Si6", "centre's_charge": 1.94, "centre's_neighbours": [{"atoms": "Si6–O5", "group": "O(B), which leaves", "length_ang": 1.614, "bond_order": 0.78, "charge": -0.95, "hydrogen_bonds_accepted": 0}, {"atoms": "Si6–O7", "group": "OH", "length_ang": 1.648, "bond_order": 0.73, "charge": -0.95, "hydrogen_bonds_accepted": 0, "angle_from_the_leaving_atom": 108}, {"atoms": "Si6–O8", "group": "OH", "length_ang": 1.643, "bond_order": 0.74, "charge": -0.92, "hydrogen_bonds_accepted": 0, "angle_from_the_leaving_atom": 112}, {"atoms": "Si6–O9", "group": "OH", "length_ang": 1.647, "bond_order": 0.72, "charge": -0.92, "hydrogen_bonds_accepted": 0, "angle_from_the_leaving_atom": 114}], "highest_filled_eV": -10.25, "lowest_empty_eV": 0.654}, "etchant_with_its_waters": {"molecules": "HO₂⁻ + 3 H₂O", "highest_filled_eV": -8.871, "imaginary_modes_counted_as_real_per_cm": ["54i"]}}, "mechanism": "associative: the centre takes a new group, and the bond breaks afterwards", "lowest_path_found": [{"point": "the reactants' complex", "molecules": "BSiH₅O₇²⁻ + H₂O₂ + 3 H₂O", "free_energy_at_25_C_kJ_per_mol": {"ωB97M-V": 13.8, "PBE0-D3(BJ)": 9.4, "r²SCAN-D4": 3.3, "LC-ωPBE-D3(BJ)": 19.6, "ωB97M-V in C-PCM": 7.7}, "energy_without_thermal_terms_by_ωB97M-V_kJ_per_mol": -77.2, "centre": "Si6", "centre's_charge": 1.87, "centre's_neighbours": [{"atoms": "Si6–O5", "group": "O(B), which leaves", "length_ang": 1.644, "bond_order": 0.69, "charge": -0.92, "hydrogen_bonds_accepted": 1}, {"atoms": "Si6–O7", "group": "OH", "length_ang": 1.664, "bond_order": 0.7, "charge": -0.93, "hydrogen_bonds_accepted": 0, "angle_from_the_leaving_atom": 108}, {"atoms": "Si6–O8", "group": "O", "length_ang": 1.591, "bond_order": 0.94, "charge": -1.08, "hydrogen_bonds_accepted": 2, "angle_from_the_leaving_atom": 114}, {"atoms": "Si6–O9", "group": "OH", "length_ang": 1.668, "bond_order": 0.7, "charge": -0.95, "hydrogen_bonds_accepted": 0, "angle_from_the_leaving_atom": 107}]}, {"point": "saddle 1", "what": "Between the two ends of its descents, Si6–O10 forms.", "unstable_mode_per_cm": "200i", "that_mode_mostly_changes": ["Si6–O10"], "free_energy_at_25_C_kJ_per_mol": {"ωB97M-V": 48.1, "PBE0-D3(BJ)": 55.6, "r²SCAN-D4": 43.9, "LC-ωPBE-D3(BJ)": 59.5, "ωB97M-V in C-PCM": 44.0}, "energy_without_thermal_terms_by_ωB97M-V_kJ_per_mol": -43.0, "centre": "Si6", "centre's_charge": 1.87, "centre's_neighbours": [{"atoms": "Si6–O5", "group": "O(B), which leaves", "length_ang": 1.634, "bond_order": 0.72, "charge": -0.91, "hydrogen_bonds_accepted": 1}, {"atoms": "Si6–O7", "group": "OH", "length_ang": 1.664, "bond_order": 0.72, "charge": -0.92, "hydrogen_bonds_accepted": 0, "angle_from_the_leaving_atom": 117}, {"atoms": "Si6–O8", "group": "OH", "length_ang": 1.681, "bond_order": 0.67, "charge": -0.96, "hydrogen_bonds_accepted": 0, "angle_from_the_leaving_atom": 102}, {"atoms": "Si6–O9", "group": "OH", "length_ang": 1.672, "bond_order": 0.68, "charge": -0.89, "hydrogen_bonds_accepted": 1, "angle_from_the_leaving_atom": 120}, {"atoms": "Si6–O10", "group": "O(O)", "length_ang": 2.307, "bond_order": 0.23, "charge": -0.62, "hydrogen_bonds_accepted": 1, "angle_from_the_leaving_atom": 81}]}, {"point": "intermediate 1", "what": "an adduct", "molecules": "BSiH₇O₉²⁻ + 3 H₂O", "free_energy_at_25_C_kJ_per_mol": {"ωB97M-V": 36.9, "PBE0-D3(BJ)": 44.8, "r²SCAN-D4": 32.7, "LC-ωPBE-D3(BJ)": 46.7, "ωB97M-V in C-PCM": 32.9}, "energy_without_thermal_terms_by_ωB97M-V_kJ_per_mol": -57.7, "centre": "Si6", "centre's_charge": 1.84, "centre's_neighbours": [{"atoms": "Si6–O5", "group": "O(B), which leaves", "length_ang": 1.66, "bond_order": 0.69, "charge": -0.91, "hydrogen_bonds_accepted": 1}, {"atoms": "Si6–O7", "group": "OH", "length_ang": 1.689, "bond_order": 0.69, "charge": -0.93, "hydrogen_bonds_accepted": 0, "angle_from_the_leaving_atom": 116}, {"atoms": "Si6–O8", "group": "OH", "length_ang": 1.721, "bond_order": 0.62, "charge": -0.98, "hydrogen_bonds_accepted": 0, "angle_from_the_leaving_atom": 97}, {"atoms": "Si6–O9", "group": "OH", "length_ang": 1.702, "bond_order": 0.64, "charge": -0.9, "hydrogen_bonds_accepted": 1, "angle_from_the_leaving_atom": 124}, {"atoms": "Si6–O10", "group": "O(O)", "length_ang": 1.915, "bond_order": 0.42, "charge": -0.57, "hydrogen_bonds_accepted": 1, "angle_from_the_leaving_atom": 86}]}, {"point": "saddle 2", "what": "Between the two ends of its descents, Si6–O5 breaks, H18 moves from O7 to O13 and H27 moves from O13 to O5.", "unstable_mode_per_cm": "876i", "that_mode_mostly_changes": ["O13–H18", "O7–H18"], "free_energy_at_25_C_kJ_per_mol": {"ωB97M-V": 76.6, "PBE0-D3(BJ)": 75.7, "r²SCAN-D4": 63.9, "LC-ωPBE-D3(BJ)": 82.1, "ωB97M-V in C-PCM": 68.2}, "energy_without_thermal_terms_by_ωB97M-V_kJ_per_mol": -6.0, "centre": "Si6", "centre's_charge": 1.84, "centre's_neighbours": [{"atoms": "Si6–O5", "group": "OH(B), which leaves", "length_ang": 2.039, "bond_order": 0.32, "charge": -0.75, "hydrogen_bonds_accepted": 0}, {"atoms": "Si6–O7", "group": "OH", "length_ang": 1.631, "bond_order": 0.82, "charge": -1.03, "hydrogen_bonds_accepted": 1, "angle_from_the_leaving_atom": 87}, {"atoms": "Si6–O8", "group": "OH", "length_ang": 1.667, "bond_order": 0.71, "charge": -0.93, "hydrogen_bonds_accepted": 0, "angle_from_the_leaving_atom": 86}, {"atoms": "Si6–O9", "group": "OH", "length_ang": 1.675, "bond_order": 0.68, "charge": -0.92, "hydrogen_bonds_accepted": 1, "angle_from_the_leaving_atom": 89}, {"atoms": "Si6–O10", "group": "O(O)", "length_ang": 1.778, "bond_order": 0.54, "charge": -0.59, "hydrogen_bonds_accepted": 0, "angle_from_the_leaving_atom": 174}], "other_changing_bonds": [{"atoms": "O7–H18", "length_ang": 1.2, "bond_order": 0.43}, {"atoms": "O13–H18", "length_ang": 1.223, "bond_order": 0.42}]}, {"point": "the products' complex", "molecules": "SiH₃O₅⁻ + BH₄O₄⁻ + 3 H₂O", "free_energy_at_25_C_kJ_per_mol": {"ωB97M-V": 29.6, "PBE0-D3(BJ)": 28.1, "r²SCAN-D4": 20.8, "LC-ωPBE-D3(BJ)": 36.4, "ωB97M-V in C-PCM": 26.3}, "energy_without_thermal_terms_by_ωB97M-V_kJ_per_mol": -51.4, "centre": "Si6", "centre's_charge": 1.88, "centre's_neighbours": [{"atoms": "Si6–O5", "group": "OH(B), which leaves", "length_ang": 4.062, "bond_order": 0, "charge": -0.79, "hydrogen_bonds_accepted": 1}, {"atoms": "Si6–O7", "group": "OH", "length_ang": 1.648, "bond_order": 0.72, "charge": -0.95, "hydrogen_bonds_accepted": 0}, {"atoms": "Si6–O8", "group": "O", "length_ang": 1.577, "bond_order": 0.97, "charge": -1.07, "hydrogen_bonds_accepted": 3}, {"atoms": "Si6–O9", "group": "OH", "length_ang": 1.654, "bond_order": 0.72, "charge": -0.92, "hydrogen_bonds_accepted": 0}, {"atoms": "Si6–O10", "group": "O(O)", "length_ang": 1.699, "bond_order": 0.62, "charge": -0.59, "hydrogen_bonds_accepted": 0}]}], "barrier": {"at_25_C_kJ_per_mol": {"ωB97M-V": 76.6, "PBE0-D3(BJ)": 75.7, "r²SCAN-D4": 63.9, "LC-ωPBE-D3(BJ)": 82.1, "ωB97M-V in C-PCM": 68.2}, "range_over_the_methods_kJ_per_mol": 18.2, "that_range_as_percent_of_ωB97M-V's_barrier": 24, "by_ωB97M-V_it_runs": "from the separate reactants to saddle 2", "its_parts_by_ωB97M-V_kJ_per_mol": {"energy_in_a_vacuum": 206.0, "the_continuum": -212.1, "zero_point_energy": 13.7, "thermal_enthalpy": -10.0, "minus_T_times_entropy": 78.9}, "the_same_rise_by_the_structures'_B3LYP-D4_kJ_per_mol": 83.6}, "rates": [{"celsius": 25, "barrier_by_ωB97M-V_kJ_per_mol": 76.6, "log10_of_the_rate_per_second_with_1_mol_per_L_of_etchant": {"ωB97M-V": -0.6, "PBE0-D3(BJ)": -0.5, "r²SCAN-D4": 1.6, "LC-ωPBE-D3(BJ)": -1.6, "ωB97M-V in C-PCM": 0.9}, "log10_of_the_dilute_rate_constant_from_the_separate_reactants_by_ωB97M-V_L_per_mol_s": -0.6}, {"celsius": 80, "barrier_by_ωB97M-V_kJ_per_mol": 90.2, "log10_of_the_rate_per_second_with_1_mol_per_L_of_etchant": {"ωB97M-V": -0.5, "PBE0-D3(BJ)": -0.4, "r²SCAN-D4": 1.4, "LC-ωPBE-D3(BJ)": -1.3, "ωB97M-V in C-PCM": 0.8}}], "another_path": {"mechanism": "associative: the centre takes a new group, and the bond breaks afterwards", "points": ["the reactants' complex", "saddle 1", "intermediate 1", {"point": "saddle 3", "what": "Between the two ends of its descents, H20 moves from O9 to O13 and H23 moves from O13 to O5.", "unstable_mode_per_cm": "822i", "that_mode_mostly_changes": ["O13–H20", "O9–H20"], "free_energy_at_25_C_kJ_per_mol": {"ωB97M-V": 74.3, "PBE0-D3(BJ)": 73.3, "r²SCAN-D4": 62.4, "LC-ωPBE-D3(BJ)": 77.1, "ωB97M-V in C-PCM": 67.7}, "energy_without_thermal_terms_by_ωB97M-V_kJ_per_mol": -0.2, "note": "By ωB97M-V, with the thermal terms, it lies under a neighbouring minimum, and so is no barrier from that side.", "centre": "Si6", "centre's_charge": 1.84, "centre's_neighbours": [{"atoms": "Si6–O5", "group": "OH(B), which leaves", "length_ang": 1.917, "bond_order": 0.39, "charge": -0.74, "hydrogen_bonds_accepted": 0}, {"atoms": "Si6–O7", "group": "OH", "length_ang": 1.667, "bond_order": 0.72, "charge": -0.94, "hydrogen_bonds_accepted": 0, "angle_from_the_leaving_atom": 92}, {"atoms": "Si6–O8", "group": "OH", "length_ang": 1.686, "bond_order": 0.66, "charge": -0.9, "hydrogen_bonds_accepted": 1, "angle_from_the_leaving_atom": 85}, {"atoms": "Si6–O9", "group": "OH", "length_ang": 1.646, "bond_order": 0.76, "charge": -0.98, "hydrogen_bonds_accepted": 2, "angle_from_the_leaving_atom": 89}, {"atoms": "Si6–O10", "group": "O(O)", "length_ang": 1.795, "bond_order": 0.53, "charge": -0.59, "hydrogen_bonds_accepted": 0, "angle_from_the_leaving_atom": 172}], "other_changing_bonds": [{"atoms": "O9–H20", "length_ang": 1.178, "bond_order": 0.45}, {"atoms": "O13–H20", "length_ang": 1.247, "bond_order": 0.4}, {"atoms": "O13–H23", "length_ang": 1.694, "bond_order": 0.12}]}, {"point": "intermediate 2", "what": "an adduct", "molecules": "BSiH₇O₉²⁻ + 3 H₂O", "free_energy_at_25_C_kJ_per_mol": {"ωB97M-V": 76.4, "PBE0-D3(BJ)": 76.8, "r²SCAN-D4": 69.9, "LC-ωPBE-D3(BJ)": 81.4, "ωB97M-V in C-PCM": 68.4}, "energy_without_thermal_terms_by_ωB97M-V_kJ_per_mol": -10.7, "centre": "Si6", "centre's_charge": 1.82, "centre's_neighbours": [{"atoms": "Si6–O5", "group": "OH(B), which leaves", "length_ang": 1.965, "bond_order": 0.36, "charge": -0.74, "hydrogen_bonds_accepted": 0}, {"atoms": "Si6–O7", "group": "OH", "length_ang": 1.674, "bond_order": 0.68, "charge": -0.91, "hydrogen_bonds_accepted": 1, "angle_from_the_leaving_atom": 87}, {"atoms": "Si6–O8", "group": "OH", "length_ang": 1.692, "bond_order": 0.66, "charge": -0.9, "hydrogen_bonds_accepted": 1, "angle_from_the_leaving_atom": 86}, {"atoms": "Si6–O9", "group": "O", "length_ang": 1.618, "bond_order": 0.86, "charge": -1.06, "hydrogen_bonds_accepted": 3, "angle_from_the_leaving_atom": 90}, {"atoms": "Si6–O10", "group": "O(O)", "length_ang": 1.809, "bond_order": 0.52, "charge": -0.6, "hydrogen_bonds_accepted": 0, "angle_from_the_leaving_atom": 174}]}, {"point": "saddle 4", "what": "Between the two ends of its descents, Si6–O5 breaks.", "unstable_mode_per_cm": "130i", "that_mode_mostly_changes": ["O5–Si6"], "free_energy_at_25_C_kJ_per_mol": {"ωB97M-V": 78.5, "PBE0-D3(BJ)": 81.7, "r²SCAN-D4": 73.9, "LC-ωPBE-D3(BJ)": 86.3, "ωB97M-V in C-PCM": 73.5}, "energy_without_thermal_terms_by_ωB97M-V_kJ_per_mol": -8.4, "centre": "Si6", "centre's_charge": 1.83, "centre's_neighbours": [{"atoms": "Si6–O5", "group": "OH(B), which leaves", "length_ang": 2.226, "bond_order": 0.23, "charge": -0.76, "hydrogen_bonds_accepted": 0}, {"atoms": "Si6–O7", "group": "OH", "length_ang": 1.648, "bond_order": 0.75, "charge": -0.94, "hydrogen_bonds_accepted": 0, "angle_from_the_leaving_atom": 86}, {"atoms": "Si6–O8", "group": "OH", "length_ang": 1.69, "bond_order": 0.65, "charge": -0.87, "hydrogen_bonds_accepted": 2, "angle_from_the_leaving_atom": 80}, {"atoms": "Si6–O9", "group": "O", "length_ang": 1.602, "bond_order": 0.9, "charge": -1.07, "hydrogen_bonds_accepted": 3, "angle_from_the_leaving_atom": 86}, {"atoms": "Si6–O10", "group": "O(O)", "length_ang": 1.77, "bond_order": 0.55, "charge": -0.59, "hydrogen_bonds_accepted": 0, "angle_from_the_leaving_atom": 176}]}, "the products' complex"], "barrier_at_25_C_kJ_per_mol": {"ωB97M-V": 78.5, "PBE0-D3(BJ)": 81.7, "r²SCAN-D4": 73.9, "LC-ωPBE-D3(BJ)": 86.3, "ωB97M-V in C-PCM": 73.5}}, "net_reaction": {"about": "That bond's reaction with the neutral reagent, between separate molecules in the continuum with no explicit water, each at 1 mol/L but for water, which is pure. Against eight measured equilibria, ωB97M-V's net reactions are 28 kJ/mol (109%) too favourable for the four in which HF replaces a borate's OH, and 6 (47%) off on average for the rest.", "smiles": "OO + O[B-](O)(O)O[Si](O)(O)O >> OO[Si](O)(O)O + O[B-](O)(O)O", "free_energy_at_25_C_kJ_per_mol": {"ωB97M-V": 35.0, "PBE0-D3(BJ)": 35.8, "r²SCAN-D4": 33.8, "LC-ωPBE-D3(BJ)": 36.8, "CCSD(T)": 33.7, "ωB97M-V in C-PCM": 42.5}, "energy_without_thermal_terms_by_ωB97M-V_kJ_per_mol": 46.8}, "other_saddles_or_held_points": {"about": "These are the structures' own B3LYP-D4 energies, with no thermal terms, above the reactants' complex. None is on the paths above.", "list": [{"between": ["the products' complex", "an adduct"], "is_a_saddle": true, "energy_kJ_per_mol": 79.5, "changing_bonds_ang": ["O–Si 2.22"]}]}, "starts_in_the_search": 9286, "doubts": ["With a charge of -2, the continuum's errors are likely to be much larger than usual."], "series": ["Si(OH)₃ bound to a glass's dopant through O, in which what changes is the group that leaves", "Si(OH)₃–OB(OH)₃⁻ with each etchant"], "structures_ang": {"the separate cluster": ["O 0.660 1.248 1.490", "B -0.306 0.171 1.247", "O -1.545 0.783 0.691", "O -0.539 -0.553 2.501", "O 0.184 -0.794 0.209", "Si 0.475 -0.448 -1.340", "O -0.612 0.690 -1.827", "O 0.408 -1.780 -2.300", "O 2.016 0.052 -1.638", "H 1.458 0.896 1.908", "H -1.823 1.538 1.226", "H -1.114 -1.315 2.348", "H -1.157 0.959 -1.045", "H -0.431 -2.262 -2.340", "H 2.328 0.815 -1.130"], "the reactants' complex": ["O -2.284 -1.457 1.599", "B -0.985 -1.032 1.060", "O -0.185 -0.657 2.240", "O -0.339 -2.110 0.260", "O -1.144 0.105 0.105", "Si -0.748 1.685 0.326", "O -1.889 2.615 -0.450", "O 0.681 2.072 -0.257", "O -0.915 1.994 1.956", "O 2.798 1.305 0.943", "O 2.498 -0.030 1.411", "O 2.058 -1.430 -0.807", "O 1.281 0.675 -2.447", "O -1.305 -0.555 -2.517", "H -2.894 -1.646 0.874", "H 0.740 -0.469 1.990", "H -0.258 -2.912 0.794", "H -2.811 2.446 -0.207", "H 1.919 1.611 0.492", "H -0.701 1.171 2.449", "H 2.444 -0.566 0.564", "H 1.848 -0.715 -1.456", "H 1.170 -1.720 -0.465", "H 0.421 0.265 -2.676", "H 1.062 1.244 -1.648", "H -1.172 -1.511 -2.594", "H -1.290 -0.378 -1.539"], "saddle 1": ["O -2.399 -1.007 0.461", "B -1.194 -1.204 -0.374", "O -1.525 -1.814 -1.690", "O -0.281 -2.116 0.327", "O -0.521 0.101 -0.540", "Si 0.698 0.604 -1.504", "O 0.359 1.857 -2.546", "O 0.819 -0.654 -2.612", "O 2.279 0.545 -0.962", "O 0.675 2.340 0.016", "O -0.735 2.583 0.335", "O 2.203 -1.396 1.131", "O -1.453 0.114 2.847", "O 1.149 1.022 2.277", "H -3.006 -0.375 0.051", "H -2.238 -1.326 -2.126", "H -0.645 -3.009 0.389", "H 0.340 2.695 -2.056", "H 0.031 -1.236 -2.542", "H 2.528 1.279 -0.381", "H -1.083 1.672 0.198", "H 2.440 -0.829 0.369", "H 1.304 -1.732 0.882", "H -1.787 -0.268 2.002", "H -0.546 0.439 2.636", "H 1.562 0.180 1.994", "H 1.026 1.534 1.419"], "intermediate 1": ["O -2.414 -1.049 0.495", "B -1.203 -1.197 -0.356", "O -1.546 -1.766 -1.689", "O -0.290 -2.141 0.313", "O -0.545 0.105 -0.465", "Si 0.705 0.722 -1.367", "O 0.284 1.800 -2.597", "O 0.894 -0.617 -2.431", "O 2.348 0.614 -0.935", "O 0.712 2.172 -0.117", "O -0.649 2.603 0.177", "O 2.200 -1.401 1.079", "O -1.493 0.130 2.847", "O 1.157 0.959 2.308", "H -3.037 -0.425 0.097", "H -2.222 -1.228 -2.126", "H -0.663 -3.032 0.359", "H 0.165 2.703 -2.270", "H 0.077 -1.153 -2.434", "H 2.660 1.337 -0.371", "H -1.091 1.720 0.181", "H 2.431 -0.805 0.335", "H 1.305 -1.743 0.826", "H -1.817 -0.279 2.010", "H -0.575 0.422 2.647", "H 1.565 0.109 2.032", "H 1.043 1.443 1.451"], "saddle 2": ["O -1.748 -0.771 0.926", "B -2.022 -0.039 -0.338", "O -2.773 1.187 -0.065", "O -2.731 -0.844 -1.321", "O -0.660 0.359 -0.842", "Si 0.658 1.604 0.090", "O 1.797 0.994 -0.905", "O -0.444 2.813 -0.230", "O 0.383 0.790 1.528", "O 1.742 2.830 0.784", "O 3.107 2.320 0.871", "O 0.197 -2.739 0.311", "O 1.338 -1.259 -1.651", "O 2.031 -1.434 2.036", "H -2.560 -0.970 1.414", "H -3.346 1.408 -0.812", "H -2.298 -1.700 -1.447", "H 1.640 -0.120 -1.325", "H -1.355 2.457 -0.291", "H -0.384 0.172 1.493", "H 3.092 1.694 0.101", "H 0.604 -2.290 -0.474", "H -0.542 -2.142 0.565", "H 1.464 -2.018 1.485", "H 1.359 -1.347 -2.614", "H 1.589 -0.563 1.929", "H -0.137 -0.390 -1.219"], "the products' complex": ["O 0.257 -0.963 -2.707", "B -0.884 -0.853 -1.765", "O -0.823 0.443 -1.091", "O -2.196 -0.891 -2.432", "O -0.753 -2.013 -0.817", "Si 0.937 0.370 2.006", "O -0.301 1.148 2.766", "O 1.330 0.909 0.576", "O 2.236 0.417 3.028", "O 0.318 -1.212 1.990", "O 1.058 -2.076 1.083", "O 2.638 -0.251 -1.460", "O -2.401 1.050 0.987", "O 0.702 3.408 -0.094", "H 0.317 -1.858 -3.068", "H 0.008 0.556 -0.573", "H -2.327 -1.739 -2.876", "H -1.127 1.170 2.219", "H -1.563 -2.098 -0.295", "H 2.107 0.077 3.926", "H 0.430 -2.075 0.291", "H 1.843 -0.545 -1.963", "H 2.234 0.166 -0.653", "H -2.970 0.293 1.189", "H -1.892 0.781 0.168", "H 0.937 2.471 0.171", "H -0.113 3.314 -0.607"], "saddle 3": ["O 2.742 1.128 0.842", "B 1.570 1.618 0.146", "O 1.705 1.581 -1.345", "O 1.260 2.960 0.613", "O 0.409 0.675 0.429", "Si 0.318 -1.212 0.108", "O 1.010 -1.041 -1.399", "O 1.392 -1.330 1.402", "O -1.322 -1.123 0.220", "O 0.291 -3.005 0.037", "O -0.805 -3.484 -0.794", "O -2.479 -2.311 2.342", "O -2.112 1.114 -0.234", "O -0.822 2.419 -2.271", "H 2.590 0.212 1.133", "H 2.530 1.992 -1.637", "H 0.657 3.404 0.001", "H 1.298 -0.121 -1.594", "H 1.674 -2.234 1.602", "H -1.807 -0.068 0.020", "H -1.484 -2.797 -0.593", "H -2.040 -1.878 1.561", "H -0.481 1.078 0.223", "H -1.356 2.002 -1.550", "H -2.199 -3.237 2.293", "H 0.102 2.174 -2.042", "H -2.641 1.485 0.486"], "intermediate 2": ["O 2.484 1.952 1.070", "B 1.425 2.149 0.095", "O 1.853 1.870 -1.301", "O 0.902 3.497 0.264", "O 0.308 1.130 0.309", "Si 0.420 -0.830 0.238", "O 0.968 -0.660 -1.334", "O 1.623 -0.694 1.420", "O -1.121 -0.930 0.721", "O 0.619 -2.615 0.026", "O -0.234 -3.319 0.983", "O -1.096 -1.170 -3.158", "O -1.911 1.158 2.021", "O -2.968 -1.380 -1.078", "H 2.483 1.009 1.321", "H 2.798 2.042 -1.404", "H 0.351 3.744 -0.491", "H 1.327 0.247 -1.509", "H 2.066 -1.538 1.592", "H -1.683 0.273 1.576", "H -0.924 -2.608 1.108", "H -1.828 -1.274 -2.509", "H -0.341 1.416 0.984", "H -3.254 -2.295 -0.944", "H -0.317 -0.991 -2.585", "H -2.261 -1.221 -0.372", "H -1.688 1.039 2.956"], "saddle 4": ["O 2.077 2.741 -0.545", "B 1.987 1.281 -0.480", "O 3.010 0.804 0.498", "O 2.158 0.687 -1.805", "O 0.664 0.828 0.054", "Si 0.176 -1.300 0.491", "O 1.650 -1.363 1.226", "O 0.251 -1.357 -1.196", "O -1.152 -0.739 1.191", "O -0.106 -3.027 0.759", "O -1.543 -3.281 0.815", "O -1.640 0.239 -2.528", "O -3.055 0.489 -0.131", "O -0.741 1.509 2.495", "H 1.493 3.080 -1.237", "H 3.879 0.736 0.080", "H 1.643 -0.138 -1.842", "H 2.257 -0.604 1.018", "H 0.209 -2.262 -1.538", "H -2.330 -0.001 0.375", "H -1.850 -2.386 1.124", "H -0.922 -0.305 -2.140", "H 0.389 1.331 0.841", "H -0.977 0.635 2.056", "H -2.234 0.386 -1.757", "H -1.466 2.109 2.265", "H -3.828 -0.092 -0.088"]}, "run_times": ["search by a learned potential (OrbMol-v2) plus a model of solvation (27 atoms): 821 s on 32 vCPUs (AMD EPYC).", "convergence of saddles, with the descents to their ends, by B3LYP-D4 in C-PCM water, in PySCF, 7 runs (27 atoms): 558 to 4,698 s each on 8 vCPUs (AMD EPYC, Intel Xeon).", "relaxation of the lowest candidates by B3LYP-D4 in C-PCM water, in PySCF, 4 runs (27 atoms): 457 to 817 s each on 8 vCPUs (AMD EPYC, Intel Xeon).", "vibrations by B3LYP-D4 in C-PCM water, in PySCF, 8 runs (27 atoms): 449 to 1,050 s each on 32 vCPUs (AMD EPYC, Intel Xeon).", "def2-TZVPD single points in PySCF, in four functionals in SMD water, and in ωB97M-V also in C-PCM and a vacuum, 10 runs (27 atoms): 676 to 949 s each on 8 vCPUs (AMD EPYC, Intel Xeon).", "search by a learned potential (OrbMol-v2) plus a model of solvation, 2 runs (12 to 15 atoms): 170 to 329 s each on 16 vCPUs (AMD EPYC).", "relaxation of the lowest candidates by B3LYP-D4 in C-PCM water, in PySCF, 5 runs (4 to 15 atoms): 19 to 198 s each on 4 vCPUs (AMD EPYC, Intel Xeon).", "vibrations by B3LYP-D4 in C-PCM water, in PySCF (15 atoms): 179 s on 16 vCPUs (AMD EPYC).", "vibrations by B3LYP-D4 in C-PCM water, in PySCF, 4 runs (4 to 12 atoms): 13 to 170 s each on 4 vCPUs (AMD EPYC).", "search by a learned potential (OrbMol-v2) plus a model of solvation, 3 runs (4 to 10 atoms): 60 to 228 s each on 4 vCPUs (AMD EPYC).", "def2-TZVPD single points in PySCF, in four functionals in SMD water, and in ωB97M-V also in C-PCM and a vacuum, 5 runs (4 to 15 atoms): 22 to 300 s each on 4 vCPUs (AMD EPYC, Intel Xeon)."]}